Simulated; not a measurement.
{"formula": "Pd5SnTe", "space_group": "P4/mmm", "property": "Bader charges", "method": {"name": "r²SCAN, with Bader's analysis of the density", "program": "our DFT code", "known_error": "In our tests on over 100 crystals, our DFT code's and VASP's mean charges of an element differed by 0.01 e in the median, and by about 0.3 e at most, in perchlorates, where our DFT code's match a calculation with all the electrons."}, "notes": ["A Bader charge is not an oxidation state: in a salt it's usually smaller, and in an alloy it also counts how the atoms share the space.", "Our own script averages the atoms' charges, and gives any maximum of the density on a bond between two like atoms of a non-metal or metalloid to those atoms.", "Electrons between the atoms, as in an electride, count as an atom's unless the density has a maximum there.", "The values leave out spin–orbit coupling."], "structure": {"cell": {"a": 4.157, "c": 7.162}, "sites": [["Pd", "1a", 0, 0, 0], ["Pd", "4i", 0, 0.5, 0.2625], ["Sn", "1c", 0.5, 0.5, 0], ["Te", "1b", 0, 0, 0.5]], "relaxed_in": "r²SCAN", "starting_structure": "a calculated one from the Alexandria database"}, "values": {"mean_charges_e": {"Pd": -0.21, "Sn": 0.83, "Te": 0.24}, "mean_basin_volumes_Å3": {"Pd": 17.4, "Sn": 16.0, "Te": 20.9}}, "ground_state": {"method": "r²SCAN", "program": "our DFT code", "energy_above_hull_meV_per_atom": 38, "magnetic_order": "none"}, "run_times": {"this_property": ["Our DFT code, r²SCAN single point with Bader charges (7 atoms, 720 k-points): 20 s on 4 vCPUs (AMD EPYC)."]}}